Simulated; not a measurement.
{"formula": "Ag3O4", "space_group": "P2_1/c", "property": "surface energy and work function", "of": {"face": "(1 1 -1)", "termination": "O (out of AgO), with Ag (out of AgO) at 0.60 Å and O at 1.09 Å beneath it as cut"}, "method": {"name": "r²SCAN on a slab", "program": "dft", "known_error": "In our r²SCAN tests on four faces of Fe and Ni, work functions were 0.25 to 1.0 eV too low, and Fe's mean surface energy matched measurement; other magnets' are untested."}, "notes": ["The slab was started in the crystal's magnetic order, and no other was tried at the face.", "The surface stress is rough: in our test on one face of a metal, it went from 0.8 to 1.9 N/m with the mesh and the thickness.", "The cut isn't flat, but goes round some atoms.", "The cut breaks 7.0 Ag–O (2.03 to 2.06 Å) bonds per nm², besides 10.4 Ag–O (2.79 to 2.83 Å) contacts, for the two new faces together.", "The slab is bare and stoichiometric. A learned potential (PET-OMat) chose its cut and starting positions, from which r²SCAN relaxed it. A reconstruction may have been missed, and no other thickness was tried.", "The remaining notes are on the crystal's structure and ground state.", "Without a U, r²SCAN can turn an insulating oxide or halide with moments into a metal.", "r²SCAN can give a metal moments that are too large, or that the real one lacks, and can choose the wrong order."], "caution": "The crystal's structure or ground state is in some doubt; see the notes after the results.", "values": {"surface_energy_J_per_m2": 0.77, "work_function_eV": 6.17, "tensile_surface_stress_averaged_over_directions_N_per_m": 0.5, "outer_atoms_move_out_from_slab_middle_A": {"O": -0.22}}, "structure": {"cell": {"a": 3.629, "b": 9.211, "c": 5.679, "beta": 105.58}, "sites": [["Ag", "2a", 0, 0, 0], ["Ag", "4e", 0.2857, 0.1411, 0.5489], ["O", "4e", 0.0472, 0.19, 0.8291], ["O", "4e", 0.476, 0.0466, 0.2732]], "relaxed_in": "r²SCAN", "starting_structure": "a measured one from the Crystallography Open Database", "slab": {"atoms": 56, "thickness_A": 12.7, "surface_cell": {"a": 5.86, "b": 9.9, "gamma": 97.6}}}, "ground_state": {"method": "r²SCAN", "program": "dft", "energy_above_hull_meV_per_atom": 45, "magnetic_order": "ferromagnetic", "kind_of_order_is_decided_in_this_method": false}, "notes_on_the_results": {"notes": ["The remaining notes are on the crystal's structure and ground state.", "The magnetic order is undecided, since the lowest states are too close to rank with confidence."]}, "run_times": {"this_property": ["The learned potential PET-OMat, first guess at the structure, which DFT may not use (14 atoms): 10 s on 4 vCPUs (AMD EPYC).", "The learned potential PET-OMat, screening and relaxations of candidate slabs, 5 runs: from 53 s (at most 96 atoms, 1 face) to 6.3 min (at most 96 atoms, 14 faces) on 16 vCPUs (AMD EPYC), summing to 13 min.", "r²SCAN relaxation in a fixed cell, 5 runs (spin-polarised, cell with vacuum): from 2.4 min (28 atoms, 70 k-points, 5 steps) to 5.9 min (56 atoms, 28 k-points, 6 steps) on 16 vCPUs (AMD EPYC), summing to 17 min.", "r²SCAN single point, 7 runs (spin-polarised): from 57 s (14 atoms, 1,080 k-points) to 5.7 min (56 atoms, 60 k-points, cell with vacuum) on 16 vCPUs (AMD EPYC), summing to 19 min.", "Together these used 13 vCPU-hours.", "These runs were for 4 cuts of its faces together."]}}